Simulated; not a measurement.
{"formula": "ScAu3Zn2", "space_group": "P-3m1", "property": "Mössbauer parameters", "of": {"nucleus": "197Au"}, "method": {"name": "r²SCAN", "program": "dft", "known_error": "Those of linear gold(I) were 11 to 38% too small, and those of square-planar gold(III) up to 1.9 mm/s off, most of all where the measured one is near zero."}, "notes": ["Spin–orbit coupling is left out, which can move the gradients at and beside Au. In our tests it moved some heavy elements' by next to nothing, and Bi's in Bi₂Se₃ by over half.", "The line was fitted to shifts from −1.47 to +2.45 mm/s, so one outside that range may be further off."], "caution": "Some of these results are doubtful; see the notes after them.", "values": {"sites": {"Au1": {"isomer_shift_mm_per_s": null, "quadrupole_splitting_mm_per_s": 0.56, "Vzz_1e21_V_per_m2": 5.27, "asymmetry": 0, "Vzz_axis": "along c (towards a neighbouring Zn)"}, "Au2": {"isomer_shift_mm_per_s": null, "quadrupole_splitting_mm_per_s": 0.64, "Vzz_1e21_V_per_m2": 6.07, "asymmetry": 0, "Vzz_axis": "along c (along its bonds to Sc and Zn)"}, "Au3": {"isomer_shift_mm_per_s": null, "quadrupole_splitting_mm_per_s": 0.61, "Vzz_1e21_V_per_m2": 5.76, "asymmetry": 0, "Vzz_axis": "along c (along its bonds to Sc and Zn)"}}}, "structure": {"cell": {"a": 4.527, "c": 11.422}, "sites": [["Sc", "2d", "1/3", "2/3", 0.1725], ["Au", "2c", 0, 0, 0.2721], ["Au", "2d", "1/3", "2/3", 0.4276], ["Au", "2d", "1/3", "2/3", 0.9266], ["Zn", "1a", 0, 0, 0], ["Zn", "1b", 0, 0, 0.5], ["Zn", "2d", "1/3", "2/3", 0.6734]], "relaxed_in": "r²SCAN", "starting_structure": "a calculated one from the Alexandria database"}, "ground_state": {"method": "r²SCAN", "program": "dft", "energy_above_hull_meV_per_atom": 45, "magnetic_order": "none"}, "notes_on_the_results": {"notes": ["The parameters are for atoms at rest. Velocities are for the γ ray of 77.3 keV. The splitting has the sign of eQVzz, for the ground level's tabulated quadrupole moment Q of +547 mb (Stone, IAEA, INDC(NDS)-0833, 2021). A site's number counts its element's sites in the structure's order.", "At Au1 the isomer shift comes out as +4.84 mm/s.", "At Au1, a coarser mesh of k-points changes the quadrupole splitting by 0.08 mm/s.", "At Au2 the isomer shift comes out as +2.15 mm/s.", "At Au2, a coarser mesh of k-points changes the quadrupole splitting by 0.05 mm/s.", "At Au3 the isomer shift comes out as +4.56 mm/s.", "By Löwdin's projections in the DFT code, Au1's d orbitals hold 9.70 electrons, and dxy + dx²−y² − (dxz + dyz)/2 − dz² is −0.01, with z along the axis of Vzz; Au2's d orbitals hold 9.77 electrons, and dxy + dx²−y² − (dxz + dyz)/2 − dz² is +0.02, with z along the axis of Vzz; Au3's d orbitals hold 9.67 electrons, and dxy + dx²−y² − (dxz + dyz)/2 − dz² is +0.01, with z along the axis of Vzz. These counts move charge from anions to cations, so they compare only between sites with like neighbours, and to about 0.03 electron. A positive imbalance makes Vzz more positive, but uneven p orbitals, which aren't counted, often outweigh it.", "The isomer shift is against a source in Pt, from the density at the nucleus by a straight line that is fitted to the measured shifts of 12 sites. It misses those by nearly a fifth of their range, so the shift isn't given as a value."]}, "run_times": {"this_property": ["r²SCAN single point with electric field gradients (12 atoms, 1,125 k-points): 32 s on 4 vCPUs (AMD EPYC).", "r²SCAN single point with electric field gradients on a coarser k-mesh as a check (12 atoms, 605 k-points): 56 s on 4 vCPUs (Intel Xeon).", "r²SCAN single point (12 atoms, 605 k-points): 32 s on 4 vCPUs (AMD EPYC).", "Together these used 8.0 vCPU-minutes."]}}